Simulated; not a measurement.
{"formula": "InSb", "space_group": "F-43m", "property": "the elastic constants, and the bulk, shear and Young's moduli", "method": {"name": "small strains, starting from the crystal as relaxed in RPBE", "program": "our DFT code", "run_in": "RPBE", "as_run": ["Our DFT code strained the relaxed crystal, in RPBE."], "in_general": "The cell is strained slightly along each independent direction, its atoms are relaxed, and the elastic constants are read from the stresses, in the ground state's own method and magnetic order. The moduli are Hill's means for a dense polycrystal at 0 K. They say how a perfect crystal gives at first, and nothing of when it yields or breaks. Our DFT code, VASP or ABINIT gives the forces and stresses, and our own scripts fit the constants to them. Outside our DFT code they also relax the atoms, and they correct VASP's stress for its cutoff."}, "notes": ["Our DFT code strained the relaxed crystal, in RPBE."], "values": {"bulk_modulus_in_GPa": 32, "shear_modulus_in_GPa": 19, "Young's_modulus_in_GPa": 47}, "structure": {"cell": {"a": 6.717}, "sites": [["In", "4a", 0, 0, 0], ["Sb", "4c", 0.25, 0.25, 0.25]], "relaxed_in": "RPBE", "starting_structure": "a measured one from the Crystallography Open Database"}, "notes_on_the_results": {"notes": ["Elastic constants in GPa (atoms relaxed under strains of about 2%): C₁₁ = 49.5, C₁₂ = 23.9, C₄₄ = 24.4.", "A polycrystal, by Hill's mean: bulk modulus 32.4 GPa, shear modulus 18.8 GPa, Young's modulus 47.3 GPa, Poisson's ratio 0.26."]}, "run_times": {"this_calculation": ["Our DFT code, RPBE relaxation in a fixed cell for the elastic constants, 2 runs (2 atoms, 17×17×17 k-mesh, 3 steps): 15 to 24 s each on 16 vCPUs (Intel Xeon)."]}}